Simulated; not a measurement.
{"formula": "Y2Fe2Ir3B4", "space_group": "Fmmm", "property": "magnetocrystalline anisotropy and orbital moments", "method": {"name": "r²SCAN with spin–orbit coupling, in the projected form, by second variation, summed by tetrahedra, without the spins' canting", "program": "dft", "known_error": "On 20 ferromagnetic metals in our tests, given their measured structures and orders, it had the measured easy direction for 16 and the anisotropy constant within a factor of two for 10, but another order can reverse its sign. r²SCAN has no unique form for spins that can tilt. On 60 random magnets with small cells, in the DFT code but with smearing, older PAW data and coarser k-meshes, the spin–orbit part in its multicollinear form, which we trust less, differed from the projected form's by a median of 21%, and had the other sign for 6."}, "notes": ["With so heavy an element, second variation can be a third off a self-consistent result.", "The anisotropy is for 0 K, and includes the dipolar energy. We haven't tested the orbital moments against measurements.", "An element's sites are numbered as they come in the structure.", "The remaining notes are on the crystal's structure and ground state.", "r²SCAN puts the magnetic metals Cr, Fe and Co too low in energy beside many of their compounds, so one that has been made can seem unstable, most of all where that element is among its competing phases.", "r²SCAN can give a metal moments that are too large, or that the real one lacks, and can choose the wrong order."], "structure": {"cell": {"a": 5.33, "b": 9.733, "c": 11.403}, "sites": [["Y", "8i", 0, 0, 0.358], ["Fe", "8e", 0.25, 0.25, 0], ["Ir", "4a", 0, 0, 0], ["Ir", "8f", 0.25, 0.25, 0.25], ["B", "16m", 0, 0.162, 0.1275]], "relaxed_in": "r²SCAN", "starting_structure": "a calculated one from the Open Quantum Materials Database"}, "values": {"anisotropy_constant_MJ_per_m3": 2.0, "anisotropy_energy_meV_per_magnetic_atom": 0.92, "easy_axis": "c", "hard_axis": "a", "direction_is_clear_of_the_k_point_error": true, "orbital_moments_μB": {"spins along c": {"Fe": 0.056, "Ir2": 0.009, "B": -0.001}, "spins along b": {"Fe": 0.019, "Ir2": 0.01, "B": -0.007}}}, "ground_state": {"method": "r²SCAN", "program": "dft", "energy_above_hull_meV_per_atom": 42, "magnetic_order": "antiferromagnetic"}, "notes_on_the_results": {"notes": ["In the calculated order, spins are parallel out to 2.67 Å, and opposed in all of the Fe–Fe pairs at 4.87 Å and in none at 5.33 Å. The real crystal's pattern can be another.", "Spin–orbit coupling is added to the collinear state by second variation. In r²SCAN the spin moments within atomic spheres are Fe ±2.29, B ±0.05 μB.", "The easiest direction is c. Spins along b cost 0.92 meV per magnetic atom more, and along a, the hardest, 2.08. The barrier between the first two is K = 2.00 MJ/m³, to within about 0.22 from the k-points and how they are summed.", "In meV per magnetic atom, the energy along b less that along c is made of +0.70 from spin–orbit coupling in second variation with smearing, +0.21 from removing the smearing and +0.02 from the dipolar fields between the atoms (without a sample's shape). Half the change in each element's spin–orbit energy is Y +0.05, Fe +0.30, Ir +0.31, B +0.00. That splits what two elements cause together equally between them, and would add up to the first part if second order were exact.", "Orbital moments are means over a site's atoms, projected on orthogonalised (Löwdin) atomic orbitals, in second variation, and positive where parallel to the atom's spin.", "The dipolar part is summed over the spin density of the run without spin–orbit coupling. It leaves out each atom's field on itself, taking an atom to be all the points that lie nearest to it.", "In its projected form, r²SCAN sees the spin density only along the direction that is being tested, so a tilt of the spins away from that direction has no exchange field. Symmetry lets the spins cant when they lie along some of these directions. The projected form leaves out the energy of that canting, which can exceed the whole anisotropy, and reverse its sign.", "The finest k-mesh has 3,888 points. The directions' energies are summed on it by tetrahedra, which have no smearing but converge more slowly with the k-mesh. The density, the spin and orbital moments and the elements' shares have a Gaussian smearing of 0.1 eV. The PAW data and the cutoff, of 627 eV, are the defaults of the DFT code."]}, "run_times": {"this_property": ["r²SCAN single point (22 atoms, 144 k-points, spin-polarised): 66 s on 8 vCPUs (Intel Xeon).", "NumPy and SciPy, dipolar sum over the spin density: 22 s on 8 vCPUs (Intel Xeon).", "r²SCAN single point with force-theorem magnetic anisotropy, continued from the converged state, 2 runs (22 atoms, 144 k-points, spin-polarised): 15 min (1,152-point k-mesh for the non-self-consistent bands) and 35 min (3,888-point k-mesh for the non-self-consistent bands) on 8 vCPUs (Intel Xeon).", "Together these used 6.9 vCPU-hours."]}}